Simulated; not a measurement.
{"molecule": "Ga(CH2SiMe3)Cl2", "what": "The cross section and rate for the ionisation of dichloro(trimethylsilylmethyl)gallium by electrons, with its polarisability, in the gas", "formula": "C4H11Cl2GaSi", "ligands": {"CH2SiMe3": "trimethylsilylmethyl"}, "about": "Each species is calculated as one molecule in vacuum, in its lowest form found. Molecules are chosen to fill series, and some have never been made.", "series": ["The ions of M(CH2SiMe3)Cl2, in the gas", "The ions of GaCl2X, in the gas"], "method": {"structure": "The lowest form found of the neutral, a singlet, from starts that the learned potential OrbMol-v2 proposed. It was relaxed in ωB97X-D3(BJ), in PySCF.", "cross_section": "The binary-encounter-Bethe (BEB) model of Kim and Rudd (Phys. Rev. A 50, 3954), a formula with no fitted constant, on the binding and kinetic energies of Hartree–Fock orbitals from PySCF 2.15.1. Those are in def2-TZVP. The level with the largest share (97%) of the orbital that ωB97X-D3(BJ)'s ion lacks is moved to ωB97M-V's vertical ionisation energy, as is any that lies above that, and the others keep Hartree–Fock's energies, which are often too deep. The rates depend strongly on those levels, so they're rougher than the peak. It's the total over all the ions that a collision gives, but leaves out excitation followed by autoionisation. Orbitals of like energies are listed together. Atoms beyond Ne have that basis uncontracted, and SBKJC core potentials, after Huo and Kim (Chem. Phys. Lett. 319, 576). Ionisation from those cores is left out.", "on_G₀W₀'s_levels": "The same sum, on ωB97X-D3(BJ)'s orbitals in that basis, with their binding energies from PySCF's G₀W₀ (density-fitted, by analytic continuation), and with no level moved. Each estimates a band of the photoelectron spectrum, without spin–orbit coupling, though beyond about 20 eV a real band often breaks up into satellites. Levels that DFT puts deeper than 40 eV only keep DFT's energies, and are marked so. A level's make-up is Löwdin's, in the free atoms' orbitals.", "dipole_and_polarisability": "ωB97M-V without its VV10 term, in PySCF, with all electrons in x2c-TZVPPall and diffuse functions. The polarisability is the electronic part alone, from the dipole in small static fields."}, "checks_against_measurements": ["On 13 measured peak cross sections of main-group molecules (etchants, CO2 and halides of Si, Ga, Ge and Sn), BEB on Hartree–Fock's levels is off by a mean of 1.54 Å² (20.6%), and it misses the limits that were set beforehand (20% in values, 50% in their differences, and 85% of those with the right sign). Its mean signed error is -9.8%, and its largest is 3.71 Å². Its differences between related molecules are 38% off, and 10 of the 11 that are clearly not zero have the right sign. On those 13, BEB on G₀W₀'s levels is off by 22.7%, and misses the limits too. On 7 more (alcohols, oxides of nitrogen and C2H2), which are too few to judge, the two are off by 12.5% and 20.6%, or 16.1% and 19.5% with a rough value for SiMe4.", "The rates, and the cross sections away from the peak, aren't checked.", "On 240 measured photoelectron bands up to 20 eV, of 50 small closed-shell molecules with no metal (matched in order), G₀W₀ is off by a mean of 0.24 eV (1.6%) and at most 1.0 eV, which passes the limit of 3% that was set beforehand. On 58 measured first bands of closed shells, many with heavy atoms, G₀W₀ is off by a mean of 0.15 eV (1.3%) and at most 0.5 eV, which passes the limit of 3% that was set beforehand. Radicals' aren't checked.", "On 16 measured polarisabilities (of hydrides, halides, three metallocenes and OsO4), ωB97M-V is off by a mean of 0.31 Å³ (3.6%), which passes the limit of 6% that was set beforehand, as do its trends. It had no case like this one, so this counts as unchecked."], "vertical_ionisation_energy_eV": {"ωB97M-V": 10.18, "PBE0-D3(BJ)": 9.81, "r²SCAN-D4": 9.54, "B2GP-PLYP-D3(BJ)": 10.13}, "Hartree–Fock_orbitals_[binding_eV,kinetic_eV,electrons]": [[11.1, 32.5, 2, "moved to the ionisation energy"], [12.1, 27.8, 6], [12.3, 24.4, 2], [12.6, 26.9, 2], [12.9, 22.9, 2], [13.5, 26.7, 4], [14.7, 26.5, 4], [15.0, 25.6, 2], [15.5, 24.3, 4], [15.8, 23.3, 2], [16.1, 23.7, 2], [16.6, 22.5, 2], [17.4, 21.1, 2], [25.3, 34.2, 6], [26.9, 28.3, 2], [28.7, 33.8, 2], [29.2, 26.9, 2], [33.3, 344.0, 10], [124.4, 166.7, 6], [180.4, 88.6, 2], [305.1, 435.9, 8]], "BEB_cross_section_Å²": {"12 eV": 0.234, "15 eV": 2.27, "20 eV": 7.67, "30 eV": 15.2, "50 eV": 21.3, "70 eV": 22.6, "100 eV": 21.9, "200 eV": 17.2, "500 eV": 10.2, "1000 eV": 6.2}, "its_peak": {"eV": 73, "Å²": 22.6}, "BEB_rate_coefficient_for_Maxwellian_electrons_m³_per_s": {"kT = 2 eV": {"value": 3.3e-16, "with_the_methods'_highest_and_lowest_ionisation_energies": [3.3e-16, 3.9e-16]}, "kT = 3 eV": {"value": 3.4e-15, "with_the_methods'_highest_and_lowest_ionisation_energies": [3.4e-15, 3.7e-15]}, "kT = 5 eV": {"value": 2.6e-14, "with_the_methods'_highest_and_lowest_ionisation_energies": [2.6e-14, 2.7e-14]}, "kT = 10 eV": {"value": 1.5e-13, "with_the_methods'_highest_and_lowest_ionisation_energies": [1.5e-13, 1.5e-13]}}, "on_G₀W₀'s_levels": {"G₀W₀_levels_[binding_eV,kinetic_eV,electrons,make-up]": [[10.4, 34.4, 2, "55% C 2p, 30% Cl 3p"], [11.3, 27.9, 2, "51% Cl 3p, 33% C 2p"], [11.3, 28.8, 4, "50% C 2p, 28% Cl 3p"], [11.6, 25.4, 2, "97% Cl 3p"], [11.8, 28.2, 2, "58% Cl 3p, 27% C 2p"], [12.1, 23.5, 2, "77% Cl 3p"], [12.7, 28.2, 4, "59% Cl 3p, 21% C 2p"], [13.9, 27.1, 4, "58% C 2p, 38% H 1s"], [14.2, 26.1, 2, "55% C 2p, 34% H 1s"], [14.6, 24.7, 4, "57% C 2p, 34% H 1s"], [14.9, 23.9, 4, "57% C 2p, 30% H 1s"], [15.5, 23.6, 2, "37% Cl 3p, 23% C 2p"], [16.0, 21.7, 2, "59% C 2p, 21% Si 3s"], [21.9, 41.8, 2, "50% C 2s, 30% H 1s"], [22.3, 34.3, 4, "51% C 2s, 36% H 1s"], [23.4, 31.9, 2, "46% C 2s, 28% H 1s"], [24.2, 104.1, 2, "65% Cl 3s, 23% Ga 3d"], [24.8, 102.7, 2, "61% Cl 3s, 24% Ga 3d"], [27.2, 263.9, 4, "76% Ga 3d, 20% Cl 3s"], [27.2, 347.4, 6, "98% Ga 3d"], [106.4, 165.6, 6, "100% Ga 3p", "DFT's"], [157.2, 87.9, 2, "99% Ga 3s", "DFT's"], [279.3, 435.5, 8, "99% C 1s", "DFT's"]], "BEB_cross_section_Å²": {"12 eV": 0.467, "15 eV": 3.29, "20 eV": 9.5, "30 eV": 17.7, "50 eV": 24.0, "70 eV": 25.1, "100 eV": 24.1, "200 eV": 18.9, "500 eV": 11.2, "1000 eV": 6.82}, "its_peak": {"eV": 70, "Å²": 25.1}, "BEB_rate_coefficient_for_Maxwellian_electrons_m³_per_s": {"kT = 2 eV": 4.7e-16, "kT = 3 eV": 4.5e-15, "kT = 5 eV": 3.2e-14, "kT = 10 eV": 1.8e-13}, "agreement": "Its first level, at 10.43 eV, is 2% above ωB97M-V's vertical ionisation energy. Its peak is 11% above that on Hartree–Fock's levels, and its rate at kT = 3 eV is 33% above theirs."}, "in_ωB97M-V": {"dipole_moment_D": 3.46, "mean_polarisability_Å³": 19.3}, "atoms_in_ωB97X-D3(BJ)_Å": "Ga 0.000 0.000 0.000; C -2.407 -2.875 2.773; Si -2.152 -1.622 1.409; C -3.609 -0.460 1.285; C -1.913 -2.502 -0.234; C -0.598 -0.607 1.727; H -1.556 -3.572 2.836; H -2.511 -2.377 3.751; H -3.319 -3.468 2.597; H -3.440 0.302 0.507; H -3.782 0.063 2.239; H -4.529 -1.008 1.027; H -1.856 -1.790 -1.078; H -0.994 -3.110 -0.241; H -2.760 -3.173 -0.452; H -0.812 0.247 2.387; H 0.197 -1.224 2.173; Cl 1.667 -0.844 -1.034; Cl -1.021 1.509 -1.122", "run_times": ["ωB97X-D3(BJ) relaxations of a neutral species, with its vibrations, and its single points in four functionals and with spin–orbit coupling, and its ions at that structure, its Hartree–Fock orbitals and its dipole in small fields, in PySCF (19 atoms): 1,276 s on 8 vCPUs (Intel Xeon).", "ωB97X-D3(BJ) single points of a neutral and its cation, with the neutral's Hartree–Fock orbitals and G0W0 levels, in PySCF (19 atoms): 351 s on 8 vCPUs (AMD EPYC)."]}